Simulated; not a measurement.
{"material": "amorphous SiO₂/largely crystalline HfO₂ with an oxide layer of 75% Al and 25% Li", "family": "dipole layers between amorphous silica and largely crystalline hafnia", "design": {"dopant": "Al", "codopant": "Li", "share": 25}, "added_cations_1e14_per_cm2": {"Al": 5.44, "Li": 1.81}, "method": "Learned potentials made this structure. NEP89 quenched the two films, and PET-MAD relaxed them, and then, with every mass set to 25 u, melted the middle of the stack at 5000 K, held it at 3200 K for 4.5 ps, cooled it to 1400 K in 9 ps and then to 100 K, and relaxed it. r²SCAN at 500 eV (PAW, Γ point, dipole correction) then relaxed it for up to 12 steps, towards 0.12 eV/Å. Atoms tagged 0 stayed where the potentials put them, and those tagged 2 moved as one body. The undoped stacks' and crystalline oxides' values were calculated beforehand in the DFT code, with the same PAW files. A threshold shift is the vacuum step of a blank, which is the same stack with a layer of HfO₂, less this stack's.", "check_against_measurements": "This method missed its check: for six elements, differences between mean shifts were 0.32 V off, where 0.25 was allowed and predicting no change gives 0.44. That supports a large change's direction, and not its size. The other quantities are unchecked. Measured with Al alone, in other stacks: +40 mV for each 10¹⁴/cm² (Suarez-Segovia et al., IEEE Electron Device Letters), and +0.12 V for 0.56 nm of its oxide (Zheng et al., IEEE Transactions on Electron Devices, 2022). No measured shift was compared for Li.", "limits": "There is no silicon channel, gate metal or fixed charge, and the layer was put at the interface by hand. The potentials have no explicit long-range electrostatics. PET-MAD's energies favour large dipoles more than r²SCAN's do, so it probably exaggerates differences between layers. The slab's free faces can set its gap. The melt's height is fixed by an assumed volume for each oxide, which the added thickness mostly repeats.", "note": "This is one small glass. Its step scatters from glass to glass by 0.6 to 1.2 V, depending on the layer, so only the mean of many is a prediction. A state's shares are as the DFT code divides it among the atoms, and another division would give other shares.", "zero_of_the_shifts": "The blank only adds HfO₂ to HfO₂, which should shift nothing, yet its vacuum step lies 0.26 ± 0.05 V from that of the stack with no layer, for an unknown cause. So the zero of these shifts is unsure by about that much, and those from the blank were mostly more negative than the measured ones.", "threshold_shift_of_all_cells_V": {"mean": -0.305, "standard_error": 0.081, "cells": 128, "mean_from_the_stack_with_no_layer": -0.041}, "r2SCAN": {"vacuum_step_hafnia_less_silica_eV": -1.019, "slab_gap_eV": 4.51, "highest_filled_state_shares": {"Si": 0.0, "O": 0.95, "Hf": 0.02, "Li": 0.0, "Al": 0.02}, "lowest_empty_state_shares": {"Si": 0.0, "O": 0.4, "Hf": 0.6, "Li": 0.0, "Al": 0.0}, "threshold_shift_V": -0.898, "largest_force_left_eV_per_angstrom": 0.107, "dopants": {"Al": {"effective_coordination_number": 4.13, "oxygen_bond_angstrom": 1.782, "share_of_its_oxygens_on_Si": 0.43, "share_of_its_oxygens_on_Hf": 0.57}, "Li": {"effective_coordination_number": 2.53, "oxygen_bond_angstrom": 1.943, "share_of_its_oxygens_on_Si": 0.2, "share_of_its_oxygens_on_Hf": 0.8}}, "Si_O_Si_bridges": 42, "oxygens_on_one_Si": 12, "O_O_bonds": 0}, "structure_from_the_learned_potentials": {"cell_angstrom": [10.5, 10.5, 28.0], "elements": "Si Si O O Si O Si O O O O O Si O O O Si O O O O Si O O Si O O O O O Si O O O O O O Si O O Si O O O Si O O O O O O Si O Si O O O Si O Si Si O Si Si Si Si Si O Si O Si O O O O Hf O Hf O O Hf O O Hf Hf Hf O Hf Hf O Hf O O O O O O O O Hf Hf O O O Hf Hf O Hf O O O O O Hf O O Hf Hf O O O Hf O O O O O Hf O O O Hf Hf O O O O Hf Hf Hf O O O O Li O Al O O Al O Al Li Al Al Al O O O O O O", "tags": "111011001010100101001111001110011000111011100111001000000111101000000110222122221111121121111222212122212212221121122211112111211122212211212121111111111111111111", "positions_angstrom": [[0.563, 7.983, 10.7], [10.292, 5.102, 11.029], [9.614, 7.824, 9.906], [8.092, 8.083, 7.752], [0.207, 2.886, 9.066], [7.743, 7.678, 15.145], [3.524, 4.917, 7.777], [3.116, 3.634, 6.833], [1.687, 8.724, 9.744], [4.098, 6.416, 5.286], [4.293, 2.703, 11.352], [0.769, 2.7, 5.856], [3.289, 1.514, 11.859], [2.774, 8.664, 6.255], [2.64, 6.227, 7.418], [7.385, 1.227, 9.868], [5.498, 5.743, 5.918], [0.316, 4.404, 9.666], [1.29, 6.825, 5.33], [4.812, 10.078, 5.85], [4.195, 8.323, 10.176], [4.823, 3.412, 9.994], [0.755, 6.398, 11.138], [3.177, 0.244, 10.818], [6.309, 0.128, 6.044], [5.06, 5.32, 7.424], [5.189, 7.797, 12.532], [5.694, 5.443, 13.975], [3.693, 4.417, 9.339], [6.863, 2.955, 7.487], [2.055, 2.389, 6.812], [5.096, 2.156, 9.017], [3.211, 6.163, 13.241], [10.346, 6.828, 7.671], [1.585, 2.335, 8.371], [8.13, 5.674, 8.765], [10.084, 1.356, 13.158], [7.214, 0.104, 11.049], [6.234, 0.577, 12.264], [6.619, 6.899, 5.862], [9.24, 0.028, 13.221], [10.28, 2.003, 10.325], [6.395, 6.664, 10.524], [3.594, 10.123, 8.285], [2.75, 7.057, 6.024], [8.654, 5.217, 11.162], [6.291, 4.142, 10.213], [6.555, 9.224, 10.549], [6.418, 1.572, 5.284], [9.166, 7.465, 5.43], [8.629, 10.224, 11.753], [3.431, 10.082, 6.678], [10.021, 4.987, 5.919], [7.791, 7.989, 6.144], [2.642, 0.963, 6.314], [6.151, 4.342, 5.31], [6.517, 0.387, 7.629], [4.698, 6.647, 13.638], [0.634, 8.73, 12.109], [3.141, 9.499, 9.738], [6.463, 1.13, 13.783], [9.66, 3.036, 7.84], [7.33, 5.389, 10.182], [9.029, 7.041, 8.591], [10.364, 6.546, 6.06], [6.956, 3.012, 5.854], [6.589, 1.735, 8.514], [8.534, 3.008, 5.457], [9.867, 3.431, 6.265], [9.746, 9.279, 14.163], [5.586, 7.994, 10.948], [7.341, 9.453, 5.591], [5.997, 7.544, 22.709], [8.389, 9.293, 20.702], [3.189, 0.544, 22.657], [0.336, 3.843, 17.166], [5.668, 2.294, 20.898], [9.806, 0.54, 21.188], [5.996, 0.544, 22.71], [3.14, 9.295, 20.7], [6.298, 7.347, 16.474], [6.85, 9.455, 16.75], [1.213, 2.099, 18.189], [3.105, 2.472, 18.534], [5.367, 0.577, 16.896], [7.14, 9.293, 22.287], [2.132, 4.392, 17.932], [8.25, 2.35, 18.626], [4.555, 7.544, 21.183], [6.448, 2.705, 13.696], [3.144, 9.206, 18.598], [9.427, 2.306, 16.982], [4.629, 7.554, 15.041], [5.668, 5.793, 20.897], [3.139, 2.295, 20.7], [0.747, 0.541, 22.713], [3.139, 5.797, 20.701], [4.899, 5.84, 17.171], [8.437, 4.045, 22.662], [8.521, 5.788, 18.444], [1.892, 5.791, 22.288], [5.996, 4.045, 22.711], [0.417, 9.292, 20.9], [1.948, 2.343, 12.207], [7.142, 5.793, 22.288], [1.892, 2.292, 22.288], [7.125, 7.473, 18.365], [7.141, 2.293, 22.288], [0.747, 4.042, 22.716], [3.187, 4.044, 22.656], [6.757, 1.176, 18.16], [1.182, 3.642, 15.226], [8.389, 2.295, 20.703], [1.713, 4.926, 13.722], [7.909, 0.3, 14.256], [3.189, 7.544, 22.659], [9.804, 7.542, 21.188], [4.556, 4.045, 21.184], [4.13, 0.575, 18.924], [5.684, 3.257, 16.198], [9.7, 4.038, 19.05], [3.399, 5.885, 18.45], [0.417, 5.792, 20.901], [7.173, 4.088, 18.648], [9.883, 5.551, 16.966], [9.536, 7.592, 19.056], [0.416, 2.292, 20.903], [2.604, 1.943, 14.885], [4.414, 4.007, 19.002], [1.383, 9.802, 18.217], [0.748, 7.542, 22.712], [1.893, 9.29, 22.287], [9.804, 4.041, 21.189], [9.363, 9.536, 16.829], [8.438, 7.544, 22.662], [8.438, 0.542, 22.66], [3.576, 1.761, 16.652], [8.326, 9.123, 18.555], [4.556, 0.545, 21.185], [0.22, 0.543, 17.25], [5.667, 9.295, 20.897], [9.36, 0.506, 19.047], [8.389, 5.796, 20.703], [2.21, 8.753, 14.543], [8.888, 6.132, 15.392], [4.28, 7.597, 19.172], [0.256, 2.352, 11.949], [0.58, 6.47, 14.162], [3.527, 0.884, 13.344], [3.162, 8.203, 15.858], [5.512, 0.533, 14.925], [5.344, 3.795, 14.533], [3.659, 9.516, 13.47], [8.266, 9.317, 15.447], [0.724, 8.212, 13.796], [6.022, 4.46, 17.365], [2.56, 7.384, 17.3], [3.547, 3.674, 14.277], [1.125, 0.843, 15.543], [7.327, 5.598, 16.674], [0.229, 4.166, 12.321], [4.113, 9.418, 16.81]]}, "structure_after_r2SCAN": {"cell_angstrom": [10.5, 10.5, 28.0], "elements": "Si Si O O Si O Si O O O O O Si O O O Si O O O O Si O O Si O O O O O Si O O O O O O Si O O Si O O O Si O O O O O O Si O Si O O O Si O Si Si O Si Si Si Si Si O Si O Si O O O O Hf O Hf O O Hf O O Hf Hf Hf O Hf Hf O Hf O O O O O O O O Hf Hf O O O Hf Hf O Hf O O O O O Hf O O Hf Hf O O O Hf O O O O O Hf O O O Hf Hf O O O O Hf Hf Hf O O O O Li O Al O O Al O Al Li Al Al Al O O O O O O", "tags": "111011001010100101001111001110011000111011100111001000000111101000000110222122221111121121111222212122212212221121122211112111211122212211212121111111111111111111", "positions_angstrom": [[0.569, 8.034, 10.663], [10.342, 5.155, 10.987], [9.616, 7.838, 9.892], [8.092, 8.083, 7.752], [0.215, 2.925, 9.053], [7.737, 7.951, 15.074], [3.524, 4.917, 7.777], [3.116, 3.634, 6.833], [1.719, 8.732, 9.715], [4.098, 6.416, 5.286], [4.335, 2.715, 11.332], [0.769, 2.7, 5.856], [3.329, 1.521, 11.808], [2.774, 8.664, 6.255], [2.64, 6.227, 7.418], [7.433, 1.307, 9.836], [5.498, 5.743, 5.918], [0.358, 4.462, 9.616], [1.29, 6.825, 5.33], [4.812, 10.078, 5.85], [4.248, 8.273, 10.077], [4.84, 3.445, 9.987], [0.802, 6.458, 11.112], [3.295, 0.15, 10.868], [6.309, 0.128, 6.044], [5.06, 5.32, 7.424], [5.211, 7.964, 12.476], [5.707, 5.728, 14.054], [3.69, 4.433, 9.34], [6.863, 2.955, 7.487], [2.055, 2.389, 6.812], [5.105, 2.181, 9.012], [3.221, 6.427, 13.249], [10.346, 6.828, 7.671], [1.585, 2.335, 8.371], [8.13, 5.674, 8.765], [10.034, 1.565, 13.131], [7.219, 0.226, 11.038], [6.272, 0.825, 12.216], [6.619, 6.899, 5.862], [9.222, 0.225, 13.176], [10.225, 2.086, 10.31], [6.498, 6.758, 10.544], [3.594, 10.123, 8.285], [2.75, 7.057, 6.024], [8.704, 5.247, 11.145], [6.284, 4.213, 10.228], [6.52, 9.367, 10.54], [6.418, 1.572, 5.284], [9.166, 7.465, 5.43], [8.632, 10.336, 11.725], [3.431, 10.082, 6.678], [10.021, 4.987, 5.919], [7.791, 7.989, 6.144], [2.642, 0.963, 6.314], [6.151, 4.342, 5.31], [6.517, 0.387, 7.629], [4.706, 6.906, 13.646], [0.598, 8.834, 12.035], [3.187, 9.465, 9.721], [6.51, 1.45, 13.702], [9.66, 3.036, 7.84], [7.355, 5.43, 10.197], [9.029, 7.041, 8.591], [10.364, 6.546, 6.06], [6.956, 3.012, 5.854], [6.589, 1.735, 8.514], [8.534, 3.008, 5.457], [9.867, 3.431, 6.265], [9.723, 9.488, 14.114], [5.631, 8.071, 10.905], [7.341, 9.453, 5.591], [6.041, 7.971, 22.564], [8.434, 9.72, 20.557], [3.234, 0.97, 22.512], [0.352, 4.23, 17.064], [5.712, 2.72, 20.753], [9.85, 0.967, 21.042], [6.041, 0.971, 22.565], [3.184, 9.721, 20.555], [6.283, 7.644, 16.392], [6.778, 9.768, 16.599], [1.236, 2.48, 18.042], [3.103, 2.89, 18.415], [5.414, 0.988, 16.822], [7.185, 9.72, 22.142], [2.137, 4.786, 17.892], [8.282, 2.716, 18.495], [4.599, 7.97, 21.038], [6.568, 3.031, 13.613], [3.173, 9.632, 18.454], [9.448, 2.704, 16.845], [4.625, 7.918, 14.963], [5.712, 6.22, 20.752], [3.183, 2.721, 20.555], [0.792, 0.967, 22.568], [3.183, 6.224, 20.556], [4.869, 6.159, 17.013], [8.482, 4.471, 22.516], [8.544, 6.189, 18.326], [1.937, 6.217, 22.143], [6.041, 4.471, 22.566], [0.462, 9.719, 20.755], [1.957, 2.311, 11.994], [7.186, 6.22, 22.143], [1.936, 2.718, 22.143], [7.131, 7.856, 18.257], [7.186, 2.719, 22.143], [0.791, 4.468, 22.571], [3.232, 4.47, 22.511], [6.909, 1.341, 18.119], [1.279, 3.936, 15.166], [8.433, 2.721, 20.558], [1.716, 5.183, 13.655], [7.892, 0.543, 14.185], [3.233, 7.971, 22.514], [9.849, 7.968, 21.043], [4.6, 4.471, 21.038], [4.188, 0.987, 18.8], [5.767, 3.509, 16.208], [9.749, 4.437, 18.916], [3.403, 6.311, 18.316], [0.461, 6.218, 20.756], [7.204, 4.429, 18.61], [9.886, 5.926, 16.824], [9.524, 8.022, 18.914], [0.461, 2.718, 20.758], [2.687, 2.173, 14.804], [4.501, 4.414, 18.819], [1.397, 10.172, 18.086], [0.793, 7.968, 22.568], [1.938, 9.717, 22.142], [9.849, 4.468, 21.044], [9.302, 9.963, 16.726], [8.482, 7.97, 22.517], [8.482, 0.969, 22.515], [3.594, 2.151, 16.582], [8.257, 9.567, 18.434], [4.601, 0.972, 21.04], [0.228, 0.913, 17.131], [5.711, 9.721, 20.752], [9.451, 0.925, 18.932], [8.433, 6.222, 20.558], [2.138, 8.979, 14.41], [8.802, 6.369, 15.287], [4.324, 8.016, 19.012], [0.278, 2.454, 11.899], [0.52, 6.658, 14.069], [3.528, 0.975, 13.319], [3.162, 8.622, 15.727], [5.521, 1.009, 14.867], [5.412, 4.034, 14.515], [3.392, 9.592, 13.102], [8.218, 9.599, 15.376], [0.649, 8.4, 13.739], [5.962, 4.77, 17.396], [2.591, 7.788, 17.171], [3.64, 3.858, 14.143], [1.154, 1.142, 15.424], [7.295, 5.901, 16.648], [0.322, 4.252, 12.276], [4.048, 9.902, 16.632]]}, "run_times": ["melt and quench of 2 cells with the learned potential PET-MAD, 64 runs (162 atoms): 2,732 to 5,122 s each on 4 vCPUs (AMD EPYC, Intel Xeon).", "r²SCAN relaxation, 128 runs (162 atoms): 128 to 1,038 s each on 16 vCPUs (AMD EPYC, Intel Xeon).", "HSE06 single point, 4 runs (162 atoms): 562 to 957 s each on 16 vCPUs (AMD EPYC, Intel Xeon)."]}